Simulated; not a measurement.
{"formula": "La2O3", "space_group": "P-3m1", "property": "a dopant's or impurity's charge states, levels and formation energy", "of": {"defect": "interstitial Zn"}, "series": ["Guests between the atoms in La2O3 (P-3m1)", "Zn between the atoms in different crystals"], "results": {"r²SCAN": {"method": {"name": "r²SCAN supercell at one k-point, searched from several starting structures in PBEsol, corrected for its size, and set against HSE06's band edges, with the energies of the states that are stable or nearly so from a larger supercell of 120 atoms", "program": "VASP 6.6.1 for the supercells and the alignment of the band edges, and our DFT code for the host's permittivities, gap in HSE06 and competing phases, with our own scripts for the search, the relaxations and the size correction", "known_error": "As it's run here, against 10 measured levels of interstitials (all in Si or Ge), this method was 0.08 eV off on average, or 7% of the gap (18% at worst), where guessing mid-gap is 27% off. Any that it didn't find in the gap (2) count as at its edge. That passed our mark. The tests of the method as it's run here weren't blind: the calculation, and our rules for which values count, were refined after results on those cases had been seen, though nothing was fitted to them. Formation energies were checked only for 8 interstitial 3d metals in Si, and were 0.43 eV (16%) from measured ones on average, and mostly too low.", "formation_energies": "They are VASP's, all lowered by 0.08 eV, which is our DFT code's difference from it on single points at a charge of +2, each with its own elements. That is because VASP's PAW files here are lighter."}, "values": {"host_band_gap_in_HSE06_eV": 5.28, "stable_charges": [2, 0, -1, -2, -3, -4], "further_charges_may_be_stable": true, "transition_levels": [{"charges": "+2/0", "above_valence_band_eV": 3.54, "below_conduction_band_eV": 1.74}, {"charges": "0/-1", "above_valence_band_eV": 4.6, "below_conduction_band_eV": 0.68}, {"charges": "-1/-2", "above_valence_band_eV": 4.63, "below_conduction_band_eV": 0.65}, {"charges": "-2/-3", "above_valence_band_eV": 4.78, "below_conduction_band_eV": 0.5}, {"charges": "-3/-4", "above_valence_band_eV": 4.86, "below_conduction_band_eV": 0.42}], "formation_energy_with_fermi_level_at_valence_band_top_eV": {"+2": -2.95, "+1": 0.68, "0": 4.13, "-1": 8.73, "-2": 13.37, "-3": 18.15, "-4": 23.01}, "formation_energy_with_fermi_level_in_mid_gap_eV": 2.33, "growth_for_these_energies": {"favours_the_defect": "most", "chemical_potentials_from_elements_at_0_K_eV": {"Zn": 0.0}, "in_equilibrium_with": ["elemental Zn"]}, "unpaired_electrons": {"+2": 0, "0": 0, "-1": 1, "-2": 2, "-3": 1, "-4": 0}, "capture_of_a_carrier": {"charge_before": 0, "captures": "hole", "zero_phonon_line_eV": 3.45, "relaxation_energy_eV": 1.37, "mean_phonon_energy_meV": null, "huang_rhys_factor": null, "classical_barrier_to_nonradiative_capture_eV": null, "emission_peak_if_radiative_eV": 2.09, "emission_width_at_300_K_eV": null}}, "bader_charges": {"method": "Bader's partition of r²SCAN's density in our DFT code, on VASP's structures and spins, in units of e. They are usually much smaller than formal charges.", "by_the_cell's_charge": {"+2": {"guest": 1.19, "nearest_neighbours": [{"element": "O", "count": 4, "mean_charge": -1.34, "in_the_perfect_crystal": -1.37}]}, "0": {"guest": 0.21, "nearest_neighbours": [{"element": "La", "count": 6, "mean_charge": 2.04, "in_the_perfect_crystal": 2.09}, {"element": "O", "count": 6, "mean_charge": -1.36, "in_the_perfect_crystal": -1.37}]}, "−1": {"guest": -0.19, "nearest_neighbours": [{"element": "La", "count": 2, "mean_charge": 1.92, "in_the_perfect_crystal": 2.09}, {"element": "O", "count": 2, "mean_charge": -1.37, "in_the_perfect_crystal": -1.37}]}, "−2": {"guest": -0.74, "nearest_neighbours": [{"element": "O", "count": 1, "mean_charge": -1.36, "in_the_perfect_crystal": -1.44}]}, "−3": {"guest": -0.85, "nearest_neighbours": [{"element": "O", "count": 1, "mean_charge": -1.36, "in_the_perfect_crystal": -1.37}]}, "−4": {"guest": -1.08, "nearest_neighbours": [{"element": "O", "count": 1, "mean_charge": -1.35, "in_the_perfect_crystal": -1.37}]}}}, "second_code": {"method": "Our DFT code repeated the stable states in r²SCAN as single points on VASP's structures and spins, with its own PAW files and its own energies of the elements. It then searched each for a lower electronic state, with the spin free and the atoms held. The structures, the band edges, any change in a larger supercell and any hydrogen-like estimate are taken from the first calculation, so those aren't checked.", "levels_above_valence_band": {"(+2/0)": {"VASP_eV": 3.54, "dft_eV": 3.58, "difference_as_percent_of_the_gap": 0.7}, "(0/−1)": {"VASP_eV": 4.6, "dft_eV": 4.61, "difference_as_percent_of_the_gap": 0.2}, "(−1/−2)": {"VASP_eV": 4.63, "dft_eV": 4.62, "difference_as_percent_of_the_gap": -0.2}, "(−2/−3)": {"VASP_eV": 4.78, "dft_eV": 4.72, "difference_as_percent_of_the_gap": -1.1}, "(−3/−4)": {"VASP_eV": 4.86, "dft_eV": 4.83, "difference_as_percent_of_the_gap": -0.7}}, "formation_energy_from_the_elements_in_mid_gap": {"VASP_eV": 2.41, "dft_eV": 2.33, "difference_as_percent": -3.4}, "search_by_charge": {"+2": "It found no state more than 0.05 eV lower.", "0": "It found no state more than 0.05 eV lower.", "−1": "It found no state more than 0.05 eV lower.", "−2": "It found no state more than 0.05 eV lower.", "−3": "It found no state more than 0.05 eV lower.", "−4": "It found no state more than 0.05 eV lower."}}, "g0w0": {"method": "Our DFT code ran G₀W₀ from r²SCAN, without spin–orbit coupling, on the host's own cell, with a k-mesh of 5×5×4, and on the defect's closed shells, with the supercell's 60 sites and one k-point. A closed shell's quasiparticle gives the level with the atoms held, and our own code corrects that for the cell's size, taking its charge as a point. VASP's energy of the relaxation that follows is added where an electron leaves, and subtracted where one arrives. A level that takes several electrons at once is the mean of its steps. These levels weren't converged in the cell's size or checked against measurements, and a d or f level can depend strongly on the functional from which G₀W₀ starts.", "host's_gap_eV": 5.56, "levels": {"(+2/0)": {"r²SCAN's_level_as_percent_of_HSE06's_gap": 67, "no_value_in_G₀W₀": "Some of the charge went to a band."}, "(0/−1)": {"r²SCAN's_level_as_percent_of_HSE06's_gap": 87, "G₀W₀'s_level_above_its_valence_band_eV": 4.92, "as_percent_of_its_gap": 88, "steps": [{"from_charge": 0, "to_charge": -1, "G₀W₀'s_level_with_the_atoms_held_eV": 5.59, "r²SCAN's_relaxation_energy_eV": 0.66, "change_in_a_larger_supercell_eV": -0.01}]}, "(−3/−4)": {"r²SCAN's_level_as_percent_of_HSE06's_gap": 92, "G₀W₀'s_level_above_its_valence_band_eV": 5.06, "as_percent_of_its_gap": 91, "steps": [{"from_charge": -4, "to_charge": -3, "G₀W₀'s_level_with_the_atoms_held_eV": 4.49, "r²SCAN's_relaxation_energy_eV": 0.62, "change_in_a_larger_supercell_eV": -0.05}]}}}}, "HSE06": {"method": {"name": "HSE06 supercell at one k-point, with the atoms relaxed from where r²SCAN left them after a search in PBEsol, and corrected for its size, with r²SCAN's changes of energy in a larger supercell of 120 atoms", "program": "Our DFT code, after the semilocal runs in VASP 6.6.1, with our own scripts for the search, the relaxations and the size correction", "known_error": "As it's run here, against 9 measured levels of interstitials (all in Si or Ge), this method was 0.13 eV off on average, or 12% of the gap (28% at worst), where guessing mid-gap is 26% off. Any that it didn't find in the gap (2) count as at its edge. That missed our pass mark, since it lacked over a fifth of the levels. It gave no value for 1 more. The tests of the method as it's run here weren't blind: the calculation, and our rules for which values count, were refined after results on those cases had been seen, though nothing was fitted to them."}, "values": {"host_band_gap_eV": 5.23, "stable_charges": [2, 0, -1, -2, -3, -4], "further_charges_may_be_stable": true, "transition_levels": [{"charges": "+2/0", "above_valence_band_eV": 3.65, "below_conduction_band_eV": 1.58}, {"charges": "0/-1", "above_valence_band_eV": 4.45, "below_conduction_band_eV": 0.78}, {"charges": "-1/-2", "above_valence_band_eV": 4.6, "below_conduction_band_eV": 0.64}, {"charges": "-2/-3", "above_valence_band_eV": 4.82, "below_conduction_band_eV": 0.42}, {"charges": "-3/-4", "above_valence_band_eV": 4.86, "below_conduction_band_eV": 0.38}]}}, "DD-RSH-CAM": {"method": {"name": "DD-RSH-CAM supercell at one k-point, with the atoms relaxed from where r²SCAN left them after a search in PBEsol, and corrected for its size, with r²SCAN's changes of energy in a larger supercell of 120 atoms", "program": "Our DFT code, after the semilocal runs in VASP 6.6.1, with our own scripts for the search, the relaxations and the size correction", "known_error": "As it's run here, against 9 measured levels of interstitials (all in Si or Ge), this method was 0.23 eV off on average, or 20% of the gap (54% at worst), and mostly too high, where guessing mid-gap is 26% off. Any that it didn't find in the gap (2) count as at its edge. That missed our pass mark, since it lacked over a fifth of the levels. It gave no value for 1 more. The tests of the method as it's run here weren't blind: the calculation, and our rules for which values count, were refined after results on those cases had been seen, though nothing was fitted to them."}, "values": {"host_band_gap_eV": 6.23, "stable_charges": [2, 0, -1, -2, -3, -4], "further_charges_may_be_stable": true, "transition_levels": [{"charges": "+2/0", "above_valence_band_eV": 4.52, "below_conduction_band_eV": 1.71}, {"charges": "0/-1", "above_valence_band_eV": 4.94, "below_conduction_band_eV": 1.29}, {"charges": "-1/-2", "above_valence_band_eV": 5.3, "below_conduction_band_eV": 0.94}, {"charges": "-2/-3", "above_valence_band_eV": 5.48, "below_conduction_band_eV": 0.76}, {"charges": "-3/-4", "above_valence_band_eV": 5.54, "below_conduction_band_eV": 0.69}]}}}, "agreement": "The functionals r²SCAN, HSE06 and DD-RSH-CAM agree that this defect can turn positive (a donor level) or negative (an acceptor level), and that it is stable at a charge of +2, 0, −1, −2, −3 and −4. A level counts here however deep it is, and needn't dope the crystal. Further charges may be stable in each. Of the levels that can be compared, (0/−1) differs most: r²SCAN, HSE06 and DD-RSH-CAM put it 87%, 85% and 79% of the way up their gaps, and differ by 8% of the gap. These results aren't independent: the hybrids start from r²SCAN's structures and spins, or from each other's, and try no other charge, and r²SCAN takes HSE06's band edges.", "formation_energy_from_the_elements_in_mid_gap": {"about": "The guest comes from its element at 0 K, and any atom that it replaces returns to its own, so no compound limits their chemical potentials. The Fermi level is in the middle of HSE06's gap, and each method has its own lowest charge there. The elements have r²SCAN's structures and magnetic orders in each method, but for weak moments and moves worth under 0.05 eV, and any change that r²SCAN found in a larger supercell is added in each. Unless it's noted otherwise, the r²SCAN and rev-vdW-DF2 values are VASP's, shifted by our DFT code's difference from it on single points in r²SCAN. The HSE06 value comes from the same code and supercells as its levels, with no dispersion forces. The rev-vdW-DF2 value comes from single points in VASP on r²SCAN's structures and spins, at each charge within 0.5 eV of the lowest in r²SCAN. HSE06's and rev-vdW-DF2's formation energies haven't been checked against measurements.", "r²SCAN": {"program": "VASP, shifted towards our DFT code", "charge": 2, "energy_eV": 2.33}, "HSE06": {"program": "our DFT code", "charge": 2, "energy_eV": 2.36, "by_charge_with_fermi_level_at_valence_band_top_eV": {"+2": -2.87, "0": 4.43, "−1": 8.88, "−2": 13.48, "−3": 18.3, "−4": 23.15}}, "rev-vdW-DF2": {"program": "VASP, shifted towards our DFT code", "charge": 2, "energy_eV": 2.6}, "agreement": {"on_the_sign": "they agree", "spread_eV": 0.27, "spread_as_percent_of_the_mean_size": 11}}, "explaining_quantities": {"about": "These are for the first supercell, and the charges that came out stable, except those whose energy is only an estimate. Each functional relaxes from the last one's structure, and stops once it's predicted to gain under 8 meV more (16 in r²SCAN, after its first step), so distances may be a few hundredths of an Å off its own minimum, or still the last one's. One k-point can split bonds that should be equal, by as much as 6% for a soft centre in a narrow gap, and so a splitting of that size doesn't show a real distortion. A guest's move off its site may be false too. Orbitals are Kohn–Sham ones at the supercell's one k-point, which misses the band edges, and count from that functional's own valence-band top with no correction for the cell's charge, so they aren't transition levels. The nearest atoms needn't all be bonded.", "host_band_edges_on_r²SCAN's_structure_with_the_mean_potentials_aligned": {"r²SCAN": {"valence_band_top_eV": 0.0, "conduction_band_bottom_eV": 4.24}, "HSE06": {"valence_band_top_eV": -0.69, "conduction_band_bottom_eV": 4.59}}, "host_static_permittivity_in_r²SCAN_principal_values": [26.0, 26.0, 26.7], "r²SCAN": {"moments_and_shares": "within VASP's atomic spheres", "by_charge": {"+2": {"nearest_atoms_Å": {"O": [1.96, 1.97, 2.03, 2.09]}, "largest_move_of_a_host_atom_Å": 0.66, "the_cell's_moment_μB": 0, "highest_filled_orbital": {"eV": -0.05, "percent_on_the_guest": 0}, "lowest_empty_orbital": {"eV": 4.22, "percent_on_the_guest": 6}}, "0": {"no_atom_moved_in_this_functional": true, "nearest_atoms_Å": {"O": [2.5, 2.52, 2.52, 2.55, 2.56, 2.57], "La": [2.83, 2.83, 2.84, 2.84, 2.84, 2.85]}, "largest_move_of_a_host_atom_Å": 0.1, "the_cell's_moment_μB": 0, "highest_filled_orbital": {"eV": 2.02, "percent_on_the_guest": 33}, "lowest_empty_orbital": {"eV": 4.22, "percent_on_the_guest": 16}}, "-1": {"nearest_atoms_Å": {"O": [2.29, 2.42, 2.8], "La": [2.74, 2.75, 2.82]}, "largest_move_of_a_host_atom_Å": 1.31, "the_cell's_moment_μB": 1, "moment_on_the_guest_μB": 0.12, "highest_filled_orbital": {"eV": 3.13, "percent_on_the_guest": 22}, "lowest_empty_orbital": {"eV": 3.86, "percent_on_the_guest": 15}}, "-2": {"nearest_atoms_Å": {"O": [2.11], "La": [2.82, 2.85, 2.85]}, "largest_move_of_a_host_atom_Å": 2.12, "the_cell's_moment_μB": 2, "moment_on_the_guest_μB": 0.3, "highest_filled_orbital": {"eV": 3.26, "percent_on_the_guest": 28}, "lowest_empty_orbital": {"eV": 4.0, "percent_on_the_guest": 19}}, "-3": {"nearest_atoms_Å": {"O": [2.08], "La": [2.57, 2.58, 2.89]}, "largest_move_of_a_host_atom_Å": 1.39, "the_cell's_moment_μB": 1, "moment_on_the_guest_μB": 0.11, "highest_filled_orbital": {"eV": 3.2, "percent_on_the_guest": 20}, "lowest_empty_orbital": {"eV": 4.01, "percent_on_the_guest": 14}}, "-4": {"nearest_atoms_Å": {"O": [2.04], "La": [2.51, 2.61, 2.83]}, "largest_move_of_a_host_atom_Å": 1.44, "the_cell's_moment_μB": 0, "highest_filled_orbital": {"eV": 3.49, "percent_on_the_guest": 17}, "lowest_empty_orbital": {"eV": 4.38, "percent_on_the_guest": 1}}}}, "HSE06": {"moments_and_shares": "Hirshfeld's and Voronoi's, in our DFT code", "by_charge": {"+2": {"nearest_atoms_Å": {"O": [1.96, 1.97, 2.04, 2.09]}, "largest_move_of_a_host_atom_Å": 0.66, "the_cell's_moment_μB": 0, "highest_filled_orbital": {"eV": -0.06, "percent_on_the_guest": 0}, "lowest_empty_orbital": {"eV": 5.28, "percent_on_the_guest": 6}}, "0": {"no_atom_moved_in_this_functional": true, "nearest_atoms_Å": {"O": [2.5, 2.52, 2.52, 2.55, 2.56, 2.57], "La": [2.82, 2.83, 2.83, 2.84, 2.84, 2.85]}, "largest_move_of_a_host_atom_Å": 0.1, "the_cell's_moment_μB": 0, "highest_filled_orbital": {"eV": 2.42, "percent_on_the_guest": 36}, "lowest_empty_orbital": {"eV": 5.24, "percent_on_the_guest": 21}}, "-1": {"nearest_atoms_Å": {"O": [2.26, 2.42, 2.82], "La": [2.76, 2.77, 2.81]}, "largest_move_of_a_host_atom_Å": 1.32, "the_cell's_moment_μB": 1, "moment_on_the_guest_μB": 0.21, "highest_filled_orbital": {"eV": 3.67, "percent_on_the_guest": 28}, "lowest_empty_orbital": {"eV": 4.8, "percent_on_the_guest": 21}}, "-2": {"nearest_atoms_Å": {"O": [2.11], "La": [2.84, 2.84, 2.85]}, "largest_move_of_a_host_atom_Å": 2.12, "the_cell's_moment_μB": 2, "moment_on_the_guest_μB": 0.54, "highest_filled_orbital": {"eV": 3.78, "percent_on_the_guest": 35}, "lowest_empty_orbital": {"eV": 4.95, "percent_on_the_guest": 27}}, "-3": {"nearest_atoms_Å": {"O": [2.08], "La": [2.56, 2.59, 2.9]}, "largest_move_of_a_host_atom_Å": 1.39, "the_cell's_moment_μB": 1, "moment_on_the_guest_μB": 0.19, "highest_filled_orbital": {"eV": 3.66, "percent_on_the_guest": 30}, "lowest_empty_orbital": {"eV": 4.94, "percent_on_the_guest": 20}}, "-4": {"nearest_atoms_Å": {"O": [2.03], "La": [2.52, 2.62, 2.82]}, "largest_move_of_a_host_atom_Å": 1.43, "the_cell's_moment_μB": 0, "highest_filled_orbital": {"eV": 3.97, "percent_on_the_guest": 23}, "lowest_empty_orbital": {"eV": 5.38, "percent_on_the_guest": 4}}}}, "DD-RSH-CAM": {"moments_and_shares": "Hirshfeld's and Voronoi's, in our DFT code", "by_charge": {"+2": {"nearest_atoms_Å": {"O": [1.95, 1.97, 2.03, 2.09]}, "largest_move_of_a_host_atom_Å": 0.67, "the_cell's_moment_μB": 0, "highest_filled_orbital": {"eV": -0.07, "percent_on_the_guest": 0}, "lowest_empty_orbital": {"eV": 6.33, "percent_on_the_guest": 3}}, "0": {"nearest_atoms_Å": {"O": [2.5, 2.52, 2.52, 2.56, 2.56, 2.58], "La": [2.84, 2.84, 2.84, 2.85, 2.85, 2.85]}, "largest_move_of_a_host_atom_Å": 0.12, "the_cell's_moment_μB": 0, "highest_filled_orbital": {"eV": 2.9, "percent_on_the_guest": 39}, "lowest_empty_orbital": {"eV": 6.37, "percent_on_the_guest": 18}}, "-1": {"nearest_atoms_Å": {"O": [2.21, 2.41], "La": [2.75, 2.77]}, "largest_move_of_a_host_atom_Å": 1.34, "the_cell's_moment_μB": 1, "moment_on_the_guest_μB": 0.2, "highest_filled_orbital": {"eV": 4.0, "percent_on_the_guest": 28}, "lowest_empty_orbital": {"eV": 5.79, "percent_on_the_guest": 21}}, "-2": {"nearest_atoms_Å": {"O": [2.1], "La": [2.84, 2.85, 2.86]}, "largest_move_of_a_host_atom_Å": 2.13, "the_cell's_moment_μB": 2, "moment_on_the_guest_μB": 0.54, "highest_filled_orbital": {"eV": 4.17, "percent_on_the_guest": 35}, "lowest_empty_orbital": {"eV": 5.98, "percent_on_the_guest": 27}}, "-3": {"nearest_atoms_Å": {"O": [2.07], "La": [2.58, 2.59, 2.9]}, "largest_move_of_a_host_atom_Å": 1.38, "the_cell's_moment_μB": 1, "moment_on_the_guest_μB": 0.18, "highest_filled_orbital": {"eV": 4.04, "percent_on_the_guest": 30}, "lowest_empty_orbital": {"eV": 5.96, "percent_on_the_guest": 20}}, "-4": {"nearest_atoms_Å": {"O": [2.03], "La": [2.53, 2.63, 2.83]}, "largest_move_of_a_host_atom_Å": 1.42, "the_cell's_moment_μB": 0, "highest_filled_orbital": {"eV": 4.32, "percent_on_the_guest": 22}, "lowest_empty_orbital": {"eV": 6.38, "percent_on_the_guest": 7}}}}}, "structure": {"host": {"relaxed_in": "r²SCAN", "relaxed_by": "our DFT code", "cell": {"a": 3.935, "c": 6.127}, "sites": [["La", "2d", "1/3", "2/3", 0.2462], ["O", "1a", 0, 0, 0], ["O", "2d", "1/3", "2/3", 0.6461]], "starting_structure": "a calculated one from the Materials Project"}, "defect_in_r²SCAN": {"supercell_vectors_Å": [[7.871, 0.0, -6.127], [-3.935, 6.816, -6.127], [3.935, 6.816, 6.127]], "the_16_nearest_atoms_from_the_guest_by_charge_Å": {"+2": [["O", 0.17, 1.5, 1.25], ["O", -1.34, 0.54, -1.34], ["O", -1.34, -1.31, 0.79], ["O", 1.87, 0.56, -0.75], ["La", 0.4, 1.92, -2.13], ["La", -1.8, 0.62, 2.21], ["O", 2.29, -1.63, 0.9], ["La", -1.65, -1.84, -1.72], ["La", 2.35, 0.57, 1.8], ["O", 0.35, -2.87, -0.9], ["La", 2.31, -1.72, -1.58], ["La", 0.37, -2.86, 1.61], ["O", 0.55, -0.74, -3.24], ["O", 0.42, -0.72, 3.3], ["O", -3.44, 1.57, 0.91], ["O", 0.39, 3.87, -0.9]], "0": [["O", 2.02, -1.16, 0.92], ["O", 2.01, 1.2, -0.92], ["O", -0.01, -2.35, -0.92], ["O", -0.04, 2.38, 0.93], ["O", -2.07, -1.18, 0.93], ["O", -2.08, 1.19, -0.92], ["La", 2.03, -1.16, -1.59], ["La", 2.01, 1.2, 1.59], ["La", -0.02, -2.34, 1.59], ["La", -2.06, -1.17, -1.58], ["La", -0.04, 2.36, -1.58], ["La", -2.06, 1.18, 1.58], ["O", -0.03, 0.01, -3.13], ["O", -0.02, 0.01, 3.14], ["O", 3.95, -2.27, -0.91], ["O", 3.94, 2.32, 0.92]], "-1": [["O", 0.58, -2.01, -0.93], ["O", -1.11, -0.94, 1.94], ["La", -1.25, 1.51, 1.91], ["La", -1.35, -0.96, -2.19], ["O", 0.53, 2.64, 0.77], ["La", 0.95, -2.09, 1.64], ["O", -1.28, 1.45, -2.29], ["O", 2.83, -0.87, 0.76], ["La", 0.69, 2.57, -1.67], ["O", 2.64, 1.5, -0.98], ["La", 2.68, -0.83, -1.63], ["La", 2.59, 1.42, 1.42], ["O", 1.07, 0.51, 3.14], ["O", 1.03, 0.1, -3.29], ["O", -3.0, -1.97, -0.92], ["La", -3.12, -2.01, 1.5]], "-2": [["O", 1.69, -1.07, -0.68], ["La", -2.04, 1.22, -1.53], ["La", 1.99, -1.09, 1.72], ["La", -0.08, -2.43, -1.49], ["La", 2.1, 1.08, -1.69], ["La", 0.0, 2.39, 1.7], ["La", -2.15, -1.11, 1.87], ["O", -2.0, -1.18, -2.19], ["O", -0.01, -2.2, 2.33], ["O", 0.05, 2.37, -2.21], ["O", -1.94, 1.19, 2.31], ["O", 1.96, 1.19, 2.32], ["O", -1.94, 3.38, 0.08], ["O", -3.99, 0.32, -0.08], ["O", -1.62, -3.66, -0.07], ["O", 2.06, 3.6, 0.09]], "-3": [["O", -0.13, -0.73, 1.94], ["La", -0.19, -0.87, -2.4], ["La", -0.28, 1.79, 1.84], ["La", 1.88, -1.86, 1.17], ["La", -2.05, -1.86, 1.1], ["O", -0.23, 1.58, -2.56], ["O", 1.84, -2.0, -1.51], ["O", -2.13, -1.98, -1.38], ["O", 1.54, 2.79, 0.61], ["O", -2.08, 2.76, 0.6], ["La", 1.66, 2.64, -1.82], ["O", 2.14, 0.6, 2.86], ["La", -2.2, 2.55, -1.83], ["O", -2.47, 0.67, 2.88], ["O", 3.81, -0.69, 0.46], ["La", 3.59, 1.57, 1.2]], "-4": [["O", -0.03, -0.56, 1.96], ["La", -0.06, -0.74, -2.4], ["La", -0.13, 1.91, 1.77], ["La", 1.99, -1.7, 1.08], ["La", -1.95, -1.77, 1.07], ["O", -0.11, 1.74, -2.57], ["O", 2.12, -1.87, -1.43], ["O", -2.12, -1.87, -1.46], ["O", 1.71, 2.94, 0.61], ["O", -1.97, 2.89, 0.57], ["O", 2.29, 0.74, 2.82], ["La", 1.78, 2.78, -1.82], ["O", -2.35, 0.83, 2.85], ["La", -2.09, 2.68, -1.86], ["O", 3.97, -0.52, 0.44], ["O", -3.94, -0.71, 0.52]]}}}, "notes": {"on all the methods": ["Charges from +2 to −4 were calculated, in a supercell of 60 atoms whose images lie 10.0 Å apart. There, at one mean-value k-point, away from Γ, VASP relaxed 127 defect structures with PBEsol, and then, with r²SCAN, the best at each charge that the defect held. A relaxation stops, often at its first step in the second functional, once it is predicted to gain under 4 meV more in the first or 8 meV in the second (16 after its first step), and that gain is counted. One that runs out of steps may have up to 50 meV left. The size correction (after Kumagai and Oba) uses a static permittivity of 26 to 27 by axis. Of the structures in PBEsol, 84 began from random places, at charges of +2, +1, 0, −1, −2, −3 and −4. Where PBEsol left other forms near the best there, the lowest few were relaxed in r²SCAN too. Last, four in PBEsol began from the best structure of a nearby charge. That stage, with its finds carried to nearby charges, lowered the first supercell's own state by 0.17 eV at +2, 0.35 eV at +1, 0.22 eV at −1 and 0.55 eV at −2. Since the first supercell's size can decide between close structures, three more of them, at charges of 0, −3 and −4, were relaxed in r²SCAN in a larger one too. So were five that came of relaxing a winner's structure at a nearby charge in the first supercell, at charges of −1, −2, −3 and −4. For the charge −1 such a structure lies 0.33 eV (6% of HSE06's gap) below the earlier choice there, and 0.05 eV above it in the first supercell. It began from a structure that had won at −3, and takes the earlier one's place in both cells. For the charge −3 such a structure lies 0.13 eV (3% of HSE06's gap) below the earlier choice there, and 0.11 eV above it in the first supercell. It takes that one's place in both cells. For the charge −4 such a structure lies 0.96 eV (18% of HSE06's gap) below the earlier choice there, and 0.13 eV below it in the first supercell. It began from a structure that had won at −3, and takes the earlier one's place in both cells. A structure that was replaced didn't go on to the hybrids, in which it could be the lower.", "Much of the conduction-band bottom lies on La, whose 4f levels r²SCAN misplaces, so the defect's levels are less sure than usual.", "Only its likeliest places and some random ones were calculated, so a lower one may have been missed.", "A guest that takes a host atom's site, and leaves that atom between the others, can count as this defect too, but the search often misses such forms. The values aren't compared with those of the two as separate defects, which may cost less.", "At a charge of −2 it has in effect taken one O's site in the first supercell, so the atom without a site is the host's.", "Only the nearest neighbours are listed, so longer bonds may be left out.", "Every value leaves out spin–orbit coupling, which in r²SCAN hardly changes the host's gap.", "The host was relaxed with its symmetry kept. On a coarser k-mesh that both codes took, VASP's gap with the supercell's PAW files differs from our DFT code's in HSE06 by +0.012 eV (+0.2%), and in DD-RSH-CAM by +0.013 eV (+0.2%).", "DD-RSH-CAM's share of exact exchange comes from the electronic permittivity in r²SCAN, and wasn't made self-consistent. Fitted to the screening in the random-phase approximation on r²SCAN's bands, its inverse range is 1.44 Å⁻¹.", "The search can still miss a lower structure. In 91 settled defects of a random sample, twelve further random starting structures at each charge that they held lowered the least energy at some Fermi level by over 0.1 eV in 11, in r²SCAN's first supercell. The median of those falls was 0.4 eV (17% of the gap), and the largest 1.9 eV. Counting unstable charges too, 27 of 424 states fell by over 0.1 eV. This record's values include no such further random structures.", "At a charge of +2, +1 and −1, the stage with random starts replaced the search's earlier state, for a gain of under 0.5 eV. That earlier state didn't go on to any larger supercell or hybrid, where it could be the lower. ", "To scale any error here, 0.1 eV is 1.9% of this crystal's gap in HSE06. The tests and other runs of ours that the methods' notes cite mostly used earlier builds of the programs."], "on r²SCAN": ["Aligned by the mean electrostatic potential, HSE06's valence-band top lies 0.69 eV below r²SCAN's, and its conduction-band bottom 0.35 eV above r²SCAN's, whose gap is 4.24 eV with the supercell's settings. Unless it is said below, a deep level stays put while those edges move, so its depth changes by that edge's shift.", "With r²SCAN, VASP also relaxed the states that are stable or nearly so in a larger supercell, of 120 atoms whose images lie 13.6 Å apart, and corrected them likewise. That changed their energies by +0.05 eV at +2, 0.00 eV at +1, −0.04 eV at 0, −0.05 eV at −1, +0.17 eV at −2, +0.12 eV at −3 and +0.07 eV at −4. The results include those changes, while the structures and the relaxation that follows a capture are the first cell's. Any other charge takes the change of the nearest one that was repeated, or of that one's earlier structure where the larger cell chose another. Counting from the valence-band top, and with the structures that the larger cell chose, the first cell alone gave (+2/0) at 3.59 eV; (0/−2) at 4.51 eV; (−2/−3) at 4.84 eV; (−3/−4) at 4.91 eV. A still larger cell might move (−1/−2) by up to as much again, either way.", "The level (+2/0) takes more than one electron at once, but there the charge +1 lies 0.09 eV higher, so near that a negative U isn't shown.", "At a charge of +2, it has 4 O at 1.96 to 2.09 Å. At a charge of 0, it has 6 O at 2.50 to 2.57 Å and 6 La at 2.84 Å. At a charge of −1, with one unpaired electron and 59% of the atoms' spin on one Zn and three La, it has 2 O at 2.29 to 2.42 Å and 2 La at 2.74 Å, and 2 O atoms have moved 1.1 to 1.3 Å away from it. At a charge of −2, with two unpaired electrons and 40% of the atoms' spin on one Zn and one La, it has 1 O at 2.11 Å, and 2 O atoms have moved 1.6 to 2.1 Å away from it. At a charge of −3, with one unpaired electron and 75% of the atoms' spin on one Zn and four La, it has 1 O at 2.08 Å, and 2 O atoms have moved 1.3 to 1.4 Å away from it.", "At a charge of 0 the defect can capture a hole from the valence-band top, which frees 3.45 eV. The atoms then move, by 11.2 amu^½ Å in mass-weighted distance, and give 1.37 eV to phonons, so the emission peaks at 2.09 eV. Of that relaxation, 0.35 eV is the correction for the cell's size, mostly for the ions' polarisation beyond it. The motion and its forces are only those within the cell. Any error in HSE06's gap passes into these energies. So this capture's relaxation probably includes a step from one well to another, which one pair of parabolas doesn't describe, and no phonon energy, Huang–Rhys factor, barrier or width is given. This capture is at the level (+1/0), 3.45 eV above the valence-band top and 1.83 eV below the conduction-band bottom. That isn't among the levels above, since the state at a charge of +1 misses being stable by 0.09 eV where it comes nearest. In that state, with one unpaired electron and 36% of the atoms' spin on one Zn, it has 3 O at 2.00 to 2.04 Å. The hole is taken from its band's edge, though by this method it first traps itself in this crystal, by 0.55 eV, which would lower the zero-phonon line by as much. In our tests of an earlier version of this method in GaN, emission peaks were 0.15 to 0.9 eV too low, or 4 to 26% of its gap.", "With the Fermi level less than 1.48 eV above the valence-band top its energy is below zero, so it would form until it had pushed the Fermi level back.", "The charges −1, −2 and −3 are stable by 0.08 eV at most, which is within this method's error, so they may not all be stable. Its structure at a charge of −4 isn't described here, and may differ by bonds that are broken or made. HSE06 often makes so wide a gap too narrow, by a few tenths of an eV or, in the widest, by over 2 eV, so levels may lie further from one edge or both than is given, and one just inside the true gap may be missed. The edges' error also passes into the formation energies of charged states, and of those with a shallow or localised carrier.", "The chemical potentials rest on energies at 0 K in r²SCAN, by our DFT code, of the elements, the host and any competing phases, each relaxed within its symmetry and searched for lower magnetic states in small cells. Those phases were picked from lists of known and predicted crystals by earlier calculations and learned potentials' estimates, so one may have been missed. Unmeasured cells that seem to be only the host with a little of the guest weren't counted."], "on HSE06": ["Our DFT code then relaxed the perfect cell and eight of the defect's structures in HSE06, on the same lattice. The perfect cell's atoms moved by up to 0.01 Å, which gained 0.02 eV, and the defect's structures were given the same moves beforehand. The valence-band top and the gap of 5.23 eV are HSE06's by our DFT code for the crystal's own cell, whose atoms were relaxed likewise, but on a k-mesh and with its symmetry kept. That narrowed the gap by 0.05 eV.", "At each structure's end our DFT code searched for a lower electronic state, with the net spin free. The atoms were held in that search, so it can miss a state that is lower only once they have moved. For the states that count it found none more than 0.03 eV lower.", "With r²SCAN, VASP also relaxed the states that are stable or nearly so in a larger supercell, of 120 atoms whose images lie 13.6 Å apart, and corrected them likewise. That changed their energies by +0.05 eV at +2, 0.00 eV at +1, −0.04 eV at 0, −0.05 eV at −1, +0.17 eV at −2, +0.12 eV at −3 and +0.07 eV at −4. HSE06 wasn't run in that cell, and its energies at those charges are given the same changes. A still larger cell might move a level by up to as much again, either way. Any other charge takes the change of the nearest one that was repeated, or of that one's earlier structure where the larger cell chose another.", "As the Fermi level rises through the gap, the defect's charge goes from +2 to 0, then −1, then −2, then −3, then −4. (+2/0) lies 3.65 eV above the valence-band top and 1.58 eV below the conduction-band bottom. It takes more than one electron at once, but there the charge +1 lies 0.10 eV higher, so near that a negative U isn't shown. (0/−1) lies 4.45 eV above the valence-band top and 0.78 eV below the conduction-band bottom. (−1/−2) lies 4.60 eV above the valence-band top and 0.64 eV below the conduction-band bottom. (−2/−3) lies 4.82 eV above the valence-band top and 0.42 eV below the conduction-band bottom. (−3/−4) lies 4.86 eV above the valence-band top and 0.38 eV below the conduction-band bottom.", "Counting from the valence-band top, the study from r²SCAN's energies, in HSE06's gap of 5.28 eV on r²SCAN's structure, has (+2/0) at 3.54 eV; (0/−1) at 4.60 eV; (−1/−2) at 4.63 eV; (−2/−3) at 4.78 eV; (−3/−4) at 4.86 eV.", "At a charge of +2, it has 4 O at 1.96 to 2.09 Å. At a charge of 0, it has 6 O at 2.50 to 2.57 Å and 6 La at 2.83 Å. At a charge of −1, with one unpaired electron and 48% of the atoms' spin on one Zn and two La, it has 2 O at 2.26 to 2.42 Å and 1 La at 2.76 Å, and 2 O atoms have moved 1.1 to 1.3 Å away from it. At a charge of −2, with two unpaired electrons and 39% of the atoms' spin on one Zn and one La, it has 1 O at 2.11 Å, and 2 O atoms have moved 1.6 to 2.1 Å away from it. At a charge of −3, with one unpaired electron and 70% of the atoms' spin on one Zn and four La, it has 1 O at 2.08 Å, and 2 O atoms have moved 1.3 to 1.4 Å away from it.", "The defect's own relaxation in HSE06 gained 0.01 eV at +2, 0.01 eV at +1, 0.00 eV at 0, 0.03 eV at −1, 0.01 eV at −2, 0.04 eV at −3 and 0.03 eV at −4.", "The following capture's numbers are only for information, and aren't settled, since one of its two states isn't counted as stable. At a charge of 0 the defect can capture a hole from the valence-band top, which frees 3.55 eV. The atoms then move, by 11.4 amu^½ Å in mass-weighted distance, and give 1.50 eV to phonons, so the emission peaks at 2.05 eV. Of that relaxation, 0.36 eV is the correction for the cell's size, mostly for the ions' polarisation beyond it. The motion and its forces are only those within the cell. Any error in HSE06's gap passes into these energies. So this capture's relaxation probably includes a step from one well to another, which one pair of parabolas doesn't describe, and no phonon energy, Huang–Rhys factor, barrier or width is given. This capture is at the level (+1/0), 3.55 eV above the valence-band top and 1.68 eV below the conduction-band bottom. That isn't among the levels above, since the state at a charge of +1 misses being stable by 0.10 eV where it comes nearest. In that state, with one unpaired electron and 34% of the atoms' spin on one Zn, it has 3 O at 2.00 to 2.03 Å.", "The charges −1, −2 and −3 are stable by 0.11 eV at most, which is within this method's error, so they may not all be stable. HSE06 often makes so wide a gap too narrow, by a few tenths of an eV or, in the widest, by over 2 eV, so levels may lie further from one edge or both than is given, and one just inside the true gap may be missed."], "on DD-RSH-CAM": ["Our DFT code then relaxed the perfect cell and eight of the defect's structures in DD-RSH-CAM, on the same lattice. The perfect cell's atoms moved by up to 0.01 Å, which gained 0.05 eV, and the defect's structures were given the same moves beforehand. The valence-band top and the gap of 6.23 eV are DD-RSH-CAM's by our DFT code for the crystal's own cell, whose atoms were relaxed likewise, but on a k-mesh and with its symmetry kept. That narrowed the gap by 0.07 eV. DD-RSH-CAM's share of exact exchange falls from 100% at short range to 22% at long range, which is the inverse of the crystal's electronic permittivity, and is half way between at 0.3 Å.", "At each structure's end our DFT code searched for a lower electronic state, with the net spin free. The atoms were held in that search, so it can miss a state that is lower only once they have moved. For the states that count it found none more than 0.03 eV lower.", "With r²SCAN, VASP also relaxed the states that are stable or nearly so in a larger supercell, of 120 atoms whose images lie 13.6 Å apart, and corrected them likewise. That changed their energies by +0.05 eV at +2, 0.00 eV at +1, −0.04 eV at 0, −0.05 eV at −1, +0.17 eV at −2, +0.12 eV at −3 and +0.07 eV at −4. DD-RSH-CAM wasn't run in that cell, and its energies at those charges are given the same changes. A still larger cell might move a level by up to as much again, either way. Any other charge takes the change of the nearest one that was repeated, or of that one's earlier structure where the larger cell chose another.", "As the Fermi level rises through the gap, the defect's charge goes from +2 to 0, then −1, then −2, then −3, then −4. (+2/0) lies 4.52 eV above the valence-band top and 1.71 eV below the conduction-band bottom. It takes more than one electron at once, but there the charge +1 lies 0.06 eV higher, so near that a negative U isn't shown. (0/−1) lies 4.94 eV above the valence-band top and 1.29 eV below the conduction-band bottom. (−1/−2) lies 5.30 eV above the valence-band top and 0.94 eV below the conduction-band bottom. (−2/−3) lies 5.48 eV above the valence-band top and 0.76 eV below the conduction-band bottom. (−3/−4) lies 5.54 eV above the valence-band top and 0.69 eV below the conduction-band bottom.", "Counting from the valence-band top, the study from r²SCAN's energies, in HSE06's gap of 5.3 eV, has (+2/0) at 3.54 eV; (0/−1) at 4.60 eV; (−1/−2) at 4.63 eV; (−2/−3) at 4.78 eV; (−3/−4) at 4.86 eV. That puts (+2/0) 1.74 eV, (0/−1) 0.68 eV, (−1/−2) 0.65 eV, (−2/−3) 0.50 eV and (−3/−4) 0.42 eV below HSE06's conduction-band bottom.", "At a charge of +2, it has 4 O at 1.95 to 2.09 Å. At a charge of 0, it has 6 O at 2.50 to 2.58 Å and 6 La at 2.84 Å. At a charge of −1, with one unpaired electron and 47% of the atoms' spin on one Zn and two La, it has 2 O at 2.21 to 2.41 Å, and 2 O atoms have moved 1.2 to 1.3 Å away from it. At a charge of −2, with two unpaired electrons and 39% of the atoms' spin on one Zn and one La, it has 1 O at 2.10 Å, and one O atom has moved 2.1 Å away from it. At a charge of −3, with one unpaired electron and 68% of the atoms' spin on one Zn and four La, it has 1 O at 2.07 Å, and 2 O atoms have moved 1.3 to 1.4 Å away from it.", "The defect's own relaxation in DD-RSH-CAM gained 0.03 eV at +2, 0.03 eV at +1, 0.01 eV at 0, 0.08 eV at −1, 0.05 eV at −2, 0.09 eV at −3 and 0.09 eV at −4.", "The following capture's numbers are only for information, and aren't settled, since one of its two states isn't counted as stable. At a charge of 0 the defect can capture a hole from the valence-band top, which frees 4.47 eV. The atoms then move, by 11.9 amu^½ Å in mass-weighted distance, and give 1.60 eV to phonons, so the emission peaks at 2.87 eV. Of that relaxation, 0.35 eV is the correction for the cell's size, mostly for the ions' polarisation beyond it. The motion and its forces are only those within the cell. Any error in DD-RSH-CAM's gap passes into these energies. So this capture's relaxation probably includes a step from one well to another, which one pair of parabolas doesn't describe, and no phonon energy, Huang–Rhys factor, barrier or width is given. This capture is at the level (+1/0), 4.47 eV above the valence-band top and 1.76 eV below the conduction-band bottom. That isn't among the levels above, since the state at a charge of +1 misses being stable by 0.06 eV where it comes nearest. In that state, with one unpaired electron and 34% of the atoms' spin on one Zn, it has 3 O at 1.99 to 2.02 Å.", "The charges −2 and −3 are stable by 0.09 eV at most, which is within this method's error, so they may not all be stable. In our tests on oxides of Zn, Cd or main-group metals, DD-RSH-CAM's gap was usually wider than the measured one, in nine of them by 0.7 eV on average. So this gap may be too wide, and levels may lie nearer one edge or both than is given."]}, "run_times": ["HSE06 single point, with a search for lower states, in our DFT code, 2 runs (60 to 61 atoms): 398 to 519 s each on 8 vCPUs (Intel Xeon).", "HSE06 relaxation, with a search for lower states, in our DFT code, 10 runs (60 to 61 atoms): 244 to 2,618 s each on 8 vCPUs (AMD EPYC, Intel Xeon).", "HSE06 band edges of the host in our DFT code (5 atoms): 12 s on 16 vCPUs (AMD EPYC).", "HSE06 relaxation of the host's own cell in our DFT code (5 atoms): 23 s on 8 vCPUs (AMD EPYC).", "HSE06 band edges of the host in our DFT code (5 atoms): 26 s on 8 vCPUs (AMD EPYC).", "DD-RSH-CAM single point, with a search for lower states, in our DFT code, 2 runs (60 to 61 atoms): 528 to 880 s each on 8 vCPUs (AMD EPYC, Intel Xeon).", "DD-RSH-CAM relaxation, with a search for lower states, in our DFT code, 10 runs (60 to 61 atoms): 498 to 5,404 s each on 8 vCPUs (AMD EPYC, Intel Xeon).", "DD-RSH-CAM band edges of the host in our DFT code (5 atoms): 14 s on 16 vCPUs (AMD EPYC).", "DD-RSH-CAM relaxation of the host's own cell in our DFT code (5 atoms): 40 s on 8 vCPUs (Intel Xeon).", "DD-RSH-CAM band edges of the host in our DFT code (5 atoms): 98 s on 8 vCPUs (Intel Xeon).", "HSE06 single point of a reference in our DFT code (2 atoms): 28 s on 8 vCPUs (AMD EPYC).", "r²SCAN single point, with a search for lower states, in our DFT code, 7 runs (60 to 61 atoms): 45 to 384 s each on 8 vCPUs (AMD EPYC, Intel Xeon).", "r²SCAN single point of a reference in our DFT code (2 atoms): 6 s on 8 vCPUs (AMD EPYC).", "G₀W₀ of the host in our DFT code (5 atoms): 14 s on 16 vCPUs (AMD EPYC).", "G₀W₀ of a doped supercell in our DFT code, 3 runs (61 atoms): 86 to 459 s each on 16 vCPUs (AMD EPYC, Intel Xeon)."]}